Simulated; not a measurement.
{"formula": "Ag4Au3Sn2", "space_group": "C2/m", "property": "plasma frequency and Fermi velocity", "method": {"name": "r²SCAN", "program": "The DFT code and BoltzTraP2 26.3.1", "known_error": "In our tests on 28 metals, its plasma frequencies missed the measured ones by 13% in the median and were mostly too high, most of all in the magnets Fe and FeSn, at 1.7 and 2.6 times the measured."}, "notes": ["BoltzTraP2 interpolated the bands from 7082 irreducible k-points. The sums over the Fermi surface are at 300 K, without spin–orbit coupling. The plasma frequency is Drude's, unscreened. All electrons are taken to have one mean free path λ, which isn't calculated. Correlations that make electrons heavier are left out."], "structure": {"cell": {"a": 9.656, "b": 4.216, "c": 8.939, "beta": 112.28}, "sites": [["Ag", "4i", 0.005, 0, 0.6661], ["Ag", "4i", 0.3307, 0, 0.1105], ["Au", "2a", 0, 0, 0], ["Au", "4i", 0.3366, 0, 0.4454], ["Sn", "4i", 0.3355, 0, 0.7728]], "relaxed_in": "r²SCAN", "starting_structure": "a calculated one from the Alexandria database"}, "values": {"plasma_frequency_eV": 6.58, "rms_fermi_velocity_1e5_m_per_s": 10.0, "resistivity_times_mean_free_path_1e-16_ohm_m2": 12.0, "lowest_plasma_frequency_eV": 5.85, "highest_plasma_frequency_eV": 7.2, "resistivity_times_mean_free_path_along_best_axis_1e-16_ohm_m2": 10.4, "resistivity_times_mean_free_path_along_worst_axis_1e-16_ohm_m2": 14.5}, "ground_state": {"method": "r²SCAN", "program": "dft", "energy_above_hull_meV_per_atom": 63, "magnetic_order": "none"}, "notes_on_the_results": {"notes": ["The plasma frequency is 7.20 eV at 3° from the normal to the ab plane, 6.62 along b and 5.85 at 3° from a, with a root mean square of 6.58. On their own k-mesh, these sums have 0.31 states per eV and atom at the Fermi level.", "The resistivity times λ is 10.4 × 10⁻¹⁶ Ω m² normal to the ab plane, 11.7 along b and 14.5 along a, with a harmonic mean of 12.0."]}, "run_times": {"this_property": ["r²SCAN single point with band energies, 18 runs (9 atoms, 288 k-points): from 11 s (bands at 134 k-points) to 27 s (bands at 885 k-points) on 16 vCPUs (AMD EPYC), summing to 6.2 min.", "BoltzTraP2, band interpolation and Boltzmann transport, 4 runs (9 atoms, 6 bands): from 14 s (404 irreducible k-points) to 71 s (2,731 irreducible k-points) on 4 vCPUs (AMD EPYC), summing to 2.0 min.", "BoltzTraP2, band interpolation and Boltzmann transport (9 atoms, 6 bands, 7,082 irreducible k-points): 2.2 min on 32 vCPUs (Intel Xeon).", "Together these used 3.0 vCPU-hours."]}}